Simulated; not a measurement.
{"formula": "Ca2AgBiS4", "space_group": "Fmm2", "property": "point defect", "of": {"defect": "Bi on Ca's site"}, "method": {"name": "r²SCAN supercell at one k-point, searched from several starting structures in PBEsol, corrected for its size, and set against HSE06's band edges", "program": "VASP 6.6.1, with our DFT code for the band edges and the permittivity, and pydefect 0.10.1 for the correction"}, "notes": ["Charges from +3 to −1 were calculated, in a supercell of 48 atoms whose images lie 10.6 Å apart. There, at one mean-value k-point, away from Γ, VASP relaxed 19 defect structures with PBEsol, and then, with r²SCAN, the best at each charge that the defect held. A relaxation stops, often at its first step in the second functional, once it is predicted to gain under 4 meV more in the first or 8 meV in the second, and that gain is counted. One that runs out of steps may have up to 50 meV left. The size correction (after Kumagai and Oba) uses a static permittivity of 26 to 71 by axis.", "Only the nearest neighbours are listed, so longer bonds may be left out.", "The remaining notes are on the crystal's structure and ground state.", "The ground state's two gaps alone don't show whether spin–orbit coupling has inverted the bands.", "r²SCAN puts Cu's and Ag's filled d levels too high, so such a compound's gap is typically 0.6 to 1.1 eV too narrow, and can close.", "With spin–orbit coupling a gap in r²SCAN is usually too narrow, unless the bands are inverted, so it needn't be nearer the real one than the gap without."], "structure": {"cell": {"a": 8.003, "b": 11.466, "c": 8.03}, "sites": [["Ag", "4a", 0, 0, 0], ["Ca", "8b", 0.25, 0.25, 0.2178], ["Bi", "4a", 0, 0, 0.4846], ["S", "8c", 0, 0.2459, 0.4687], ["S", "8d", 0.2394, 0, 0.7117]], "relaxed_in": "r²SCAN", "starting_structure": "a calculated one from the Alexandria database"}, "values": {"host_band_gap_eV": 1.31, "stable_charges": [1, 0], "transition_levels": [{"charges": "+1/0", "above_valence_band_eV": 1.31, "below_conduction_band_eV": 0.0, "kind": "shallow donor"}], "formation_energy_with_fermi_level_at_valence_band_top_eV": {"+1": -0.6, "0": 0.71, "-1": 2.59}, "formation_energy_with_fermi_level_in_mid_gap_eV": 0.05, "growth_for_these_energies": {"favours_the_defect": "most", "chemical_potentials_from_elements_at_0_K_eV": {"Bi": -0.49, "Ca": -4.53}, "in_equilibrium_with": ["the phases into which the crystal would decompose, in its place", "elemental Ag", "solid CaS from the Materials Project", "solid AgBiS₂ from our own calculations", "solid AgBi₃S₅ from the Materials Project"]}, "opposite_growth": {"chemical_potentials_from_elements_at_0_K_eV": {"Bi": -1.04, "Ca": -4.89}, "in_equilibrium_with": ["the phases into which the crystal would decompose, in its place", "solid CaS from the Materials Project", "solid AgBiS₂ from our own calculations", "solid AgS₂ (structure by analogy)", "solid Ag₂S from the Materials Project"], "adds_to_formation_energy_eV": 0.19}}, "ground_state": {"method": "r²SCAN", "program": "our DFT code", "energy_above_hull_meV_per_atom": 13, "magnetic_order": "none"}, "notes_on_the_results": {"notes": ["Aligned by the mean electrostatic potential, HSE06's valence-band top lies 0.35 eV below r²SCAN's, and its conduction-band bottom 0.05 eV above r²SCAN's, whose gap is 0.91 eV with the supercell's settings. These values leave out spin–orbit coupling, which narrows the ground state's gap by 0.68 eV. Unless it is said below, a deep level stays put while those edges move, so its depth changes by that edge's shift.", "The level (+1/0) is shallow: no deeper state of its electron was found by a search that began in PBEsol, and a hydrogen-like model with a calculated band mass of 0.25 free-electron masses binds it by under 0.01 eV. No negative state was found to be stable in the gap (though the crossing (+1/−1) lies only 0.28 eV inside the conduction band).", "At a charge of +1, it has 6 S at 2.77 to 2.86 Å, where Ca had 6 S at 2.83 to 2.87 Å.", "At a charge of −1 it or the atoms near it can rearrange, but the best such structure that was found misses being stable by 0.57 eV where it comes nearest: it has 6 S at 2.70 to 3.26 Å and 1 Bi at 3.14 Å, where Ca had 6 S at 2.83 to 2.87 Å, and lies 0.5 Å off the site.", "These energies put the crystal 13 meV per atom above its competing phases of other formulas, which is within the functional's error, so it is taken as level with them, which narrows the chemical potentials' range or fixes them.", "With the Fermi level less than 0.60 eV above the valence-band top its energy is below zero, so it would form until it had pushed the Fermi level back."], "on_the_method": {"known_error": "This sort of defect wasn't checked systematically, but donors' levels deeper than 0.1 eV were 0.4 eV from measured ones on average, and anion vacancies' 0.6 eV; formation energies were 0.5 eV off for Schottky and Frenkel pairs, nearly all in halides, and a like calculation of neutral oxygen vacancies was 0.8 eV off."}}, "run_times": {"this_property": ["Our DFT code, r²SCAN single point (8 atoms, 4×4×4 k-mesh): 14 s on 4 vCPUs (AMD EPYC).", "Our DFT code, HSE06 single point with band energies (8 atoms, 75 k-points, bands at 7 k-points): 79 s on 16 vCPUs (AMD EPYC).", "Our DFT code, HSE06 single point (8 atoms, 75 k-points): 37 s on 16 vCPUs (AMD EPYC).", "Our DFT code, r²SCAN single point with band energies (8 atoms, 5×5×5 k-mesh, bands at 4 k-points): 10 s on 4 vCPUs (AMD EPYC).", "Our DFT code, r²SCAN DFPT Γ-point phonons, permittivity and Born charges with their ground state (8 atoms, 128 k-points, 9×9×9 k-mesh for the density and further k-points of its own for the field's response): 2.1 min on 16 vCPUs (AMD EPYC).", "Our DFT code, r²SCAN DFPT Γ-point phonons with their ground state (8 atoms, 432 k-points): 50 s on 16 vCPUs (AMD EPYC).", "pydefect, finite-size charge corrections, 21 runs: 2 to 3 s each on 4 vCPUs (AMD EPYC), summing to 49 s.", "Its runs, timed or not, include those on the perfect crystal, and any on an element, but not those behind its hull of competing phases."]}}